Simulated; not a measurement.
{"formula": "KInBr3", "space_group": "P-3", "property": "Bader charges", "method": {"name": "r²SCAN+rVV10, with Bader's analysis of the density", "program": "our DFT code", "known_error": "In our tests on over 100 crystals, our DFT code's and VASP's mean charges of an element differed by 0.01 e in the median, and by about 0.3 e at most, in perchlorates, where our DFT code's match a calculation with all the electrons."}, "notes": ["A Bader charge is not an oxidation state: in a salt it's usually smaller, and in an alloy it also counts how the atoms share the space.", "Our own script averages the atoms' charges, and gives any maximum of the density on a bond between two like atoms of a non-metal or metalloid to those atoms.", "The remaining notes are on the crystal's structure and ground state.", "The gap of a halide in r²SCAN+rVV10 is typically 25 to 35% too narrow, by our tests."], "structure": {"cell": {"a": 8.469, "c": 10.733}, "sites": [["K", "2c", 0, 0, 0.2379], ["K", "2d", "1/3", "2/3", 0.3714], ["In", "2d", "1/3", "2/3", 0.7428], ["In", "2d", "1/3", "2/3", 0.997], ["Br", "6g", 0.086, 0.3898, 0.1243], ["Br", "6g", 0.0956, 0.3811, 0.6193]], "relaxed_in": "r²SCAN+rVV10", "starting_structure": "a calculated one from the Materials Project"}, "values": {"mean_charges_e": {"K": 0.86, "In": 1.08, "Br": -0.65}, "mean_basin_volumes_Å3": {"K": 22.2, "In": 21.0, "Br": 40.4}}, "ground_state": {"method": "r²SCAN+rVV10", "program": "our DFT code", "energy_above_hull_meV_per_atom": 0, "magnetic_order": "none"}, "run_times": {"this_property": ["Our DFT code, r²SCAN+rVV10 single point with Bader charges (20 atoms, 72 k-points): 16 s on 16 vCPUs (AMD EPYC)."]}}